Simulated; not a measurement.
{"formula": "C4H10N4Na2O7", "space_group": "P-1", "property": "band gap", "method": {"name": "HSE06, without phonons or spin–orbit coupling, but for the values that name the coupling", "program": "dft"}, "notes": ["Coordinates of k are in the reciprocal axes of the conventional cell."], "caution": "The crystal's structure or ground state is in some doubt; see the notes after the results.", "structure": {"cell": {"a": 6.521, "b": 8.377, "c": 9.575, "alpha": 93.59, "beta": 103.93, "gamma": 96.55}, "sites": [["Na", "2i", 0.1017, 0.363, 0.4069], ["Na", "2i", 0.2846, 0.0249, 0.596], ["C", "2i", -0.0127, 0.769, 0.0252], ["C", "2i", 0.19, 0.7713, 0.1435], ["C", "2i", 0.39, 0.8139, 0.0846], ["C", "2i", 0.3849, 0.7306, 0.9412], ["O", "2i", 0.02, 0.5402, 0.2244], ["O", "2i", 0.0722, 0.0791, 0.3665], ["O", "2i", 0.2143, 0.2876, 0.6422], ["O", "2i", 0.2371, 0.6356, 0.5532], ["O", "2i", 0.3408, 0.8749, 0.3903], ["O", "2i", 0.3738, 0.4238, 0.2871], ["O", "2i", 0.4692, 0.0811, 0.8514], ["N", "2i", 0.0628, 0.9875, 0.2526], ["N", "2i", 0.1923, 0.6109, 0.1986], ["N", "2i", 0.1993, 0.8857, 0.27], ["N", "2i", 0.3747, 0.5567, 0.2298], ["H", "2i", 0.0253, 0.3341, 0.053], ["H", "2i", -0.0082, 0.878, 0.9693], ["H", "2i", 0.1495, 0.2408, 0.9284], ["H", "2i", 0.1214, 0.3408, 0.692], ["H", "2i", 0.2789, 0.712, 0.4883], ["H", "2i", 0.2774, 0.787, 0.8584], ["H", "2i", 0.3577, 0.3325, 0.6975], ["H", "2i", 0.3714, 0.6137, 0.6167], ["H", "2i", 0.3211, 0.6031, 0.9311], ["H", "2i", 0.458, 0.2531, 0.0797]], "relaxed_in": "r²SCAN+rVV10", "starting_structure": "a measured one from the Crystallography Open Database"}, "values": {"band_gap_eV": 4.35, "gap_type": "direct", "valence_top_at": "zone-boundary point k = (0, 0.5, 0)", "conduction_bottom_at": "zone-boundary point k = (0, 0.5, 0)", "least_direct_gap_eV": 4.35, "band_gap_with_spin_orbit_eV": 4.35}, "ground_state": {"method": "r²SCAN+rVV10", "program": "dft", "energy_above_hull_meV_per_atom": 426, "band_gap_eV": 3.26, "magnetic_order": "none"}, "notes_on_the_results": {"notes": ["The valence bands are as high at Γ, to within 0.01 eV.", "Spin–orbit coupling doesn't change the gap in r²SCAN on this structure, and so is taken not to change HSE06's.", "The remaining notes are on the crystal's structure and ground state.", "The crystal's relaxation moved far from the starting structure.", "Its volume ends 6% smaller than in the measured structure from which it began. The calculation leaves out thermal and zero-point expansion."], "on_the_method": {"known_error": "In our tests on crystals other than halides to which it gave 4 to 6 eV, HSE06 missed 14 measured band gaps by 0.4 eV on average, nearly always too narrow, and 28 edges of absorption by as much, either way."}}, "run_times": {"this_property": ["HSE06 single point with band energies (54 atoms, 12 k-points, bands at 6 k-points): 41 s on 16 vCPUs (AMD EPYC).", "r²SCAN single point, 2 runs (54 atoms): 10 s (24 k-points) and 21 s (90 k-points) on 16 vCPUs (AMD EPYC).", "r²SCAN single point with band energies, 2 runs (54 atoms, 24 k-points): 15 s (bands at 15 k-points) and 52 s (bands at 85 k-points) on 16 vCPUs.", "r²SCAN+SOC single point with band energies (54 atoms, 24 k-points, with a search for the band edges over many further k-points): 34 s on 16 vCPUs (AMD EPYC).", "Together these used 46 vCPU-minutes.", "Of these, the runs added for a study of the band edges with spin–orbit coupling (methods run: r²SCAN, r²SCAN+SOC) used 35 vCPU-minutes.", "A calculation may also rest on runs that weren't added for it."]}}